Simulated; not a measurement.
{"formula": "V8W5", "space_group": "R-3m", "property": "electric field gradients and quadrupole couplings", "method": {"name": "r²SCAN", "program": "dft", "known_error": "In our tests on 74 crystals, none a known magnet or with a U, 83 quadrupole couplings lay typically 10% from the measured ones, but small ones can be far off, and in four salts with nearly degenerate d orbitals Fe's Mössbauer splittings were mostly 1.6 to 3 times too large."}, "notes": ["The gradients are for atoms at rest. Vzz is the tensor's principal value of largest size. A coupling is the size of eQVzz/h, for the isotope's tabulated quadrupole moment Q (Stone, IAEA, INDC(NDS)-0833, 2021). A site's number counts its element's sites in the structure's order.", "Spin–orbit coupling is left out, which can move the gradients at and beside W. In our tests it moved some heavy elements' by next to nothing, and Bi's in Bi₂Se₃ by over half.", "We haven't compared a gradient at W1, W2 and W3 with measurement, so the known error doesn't cover it.", "The gradients are those of the magnetic state, whose order, uneven filling of the orbitals or slight distortion can give a site a gradient or an asymmetry that the structure's symmetry forbids. Where it makes a site's atoms differ, the largest is given. An NQR line leaves out the hyperfine field of that order, which would split it.", "The remaining notes are on the crystal's structure and ground state.", "r²SCAN can give a metal moments that are too large, or that the real one lacks, and can choose the wrong order."], "caution": "Some of these results are doubtful; see the notes after them.", "values": {"sites": {"V1": {"Vzz_1e21_V_per_m2": 1.89, "asymmetry": 0.0, "Vzz_axis": "along c (towards a neighbouring V)", "isotope": "51V", "quadrupole_coupling_size_MHz": 2.37, "highest_NQR_line_MHz": 0.508}, "V2": {"Vzz_1e21_V_per_m2": -1.83, "asymmetry": 0.57, "Vzz_axis": "at 79° to its shortest bond (to V)", "isotope": "51V", "quadrupole_coupling_size_MHz": 2.3, "highest_NQR_line_MHz": 0.475}, "W1": {"Vzz_1e21_V_per_m2": 19.2, "asymmetry": 0.0}, "W2": {"Vzz_1e21_V_per_m2": -6.59, "asymmetry": 0.02}, "W3": {"Vzz_1e21_V_per_m2": 5.38, "asymmetry": 0.0}}}, "structure": {"cell": {"a": 4.918, "c": 26.847}, "sites": [["V", "6c", 0, 0, 0.4574], ["V", "18h", 0.1642, 0.8358, 0.7443], ["W", "3a", 0, 0, 0], ["W", "6c", 0, 0, 0.1679], ["W", "6c", 0, 0, 0.3522]], "relaxed_in": "r²SCAN", "starting_structure": "a calculated one from the Open Quantum Materials Database"}, "ground_state": {"method": "r²SCAN", "program": "dft", "energy_above_hull_meV_per_atom": 93, "magnetic_order": "antiferromagnetic"}, "notes_on_the_results": {"notes": ["By Löwdin's projections, V1's d orbitals hold 3.90 electrons, and dxy + dx²−y² − (dxz + dyz)/2 − dz² is −0.22, with z along the axis of Vzz; V2's d orbitals hold 4.02 electrons, and dxy + dx²−y² − (dxz + dyz)/2 − dz² is +0.07, with z along the axis of Vzz. These counts move charge from anions to cations, so they compare only between sites with like neighbours, and to about 0.03 electron. A positive imbalance makes Vzz more positive, but uneven p orbitals, which aren't counted, often outweigh it.", "At W1, W2 and W3, a coarser mesh of k-points may change the gradient by up to a quarter, or by 0.04 × 10²¹ V/m² where it is small."]}, "run_times": {"this_property": ["r²SCAN single point with electric field gradients, 2 runs (26 atoms, spin-polarised): 1.8 min (162 k-points) and 2.2 min (270 k-points) on 16 vCPUs (Intel Xeon).", "r²SCAN single point (26 atoms, 256 k-points, spin-polarised): 2.3 min on 16 vCPUs (Intel Xeon).", "Together these used 1.7 vCPU-hours."]}}